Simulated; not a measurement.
{"formula": "Ba2Au2SnP", "space_group": "P-6m2", "property": "orbital make-up of the electronic states", "method": {"name": "r²SCAN, with Löwdin's projections of the states", "program": "our DFT code", "known_error": "In our tests on 61 crystals, our DFT code and VASP agreed within 0.05 eV on a centre and 1 point on a share nine times in ten, but another choice of orbitals often changes a share by 10 to 60% of itself, and typically moves a centre by 0.1 eV, or by 0.3 for an early metal's d and 0.7 for a metal's p."}, "notes": ["Our DFT code projects the states on free atoms' orbitals, made orthogonal by Löwdin's method, and our own script averages over energy, so counts and shares are approximate.", "A shell's centre is the mean energy of the middle 80% of its filled states, over all its element's atoms, and its marks are the means around their 10% and 90% points. Its count includes its share of the bonds, so a formally empty shell has one too.", "Energies are from the Fermi level, and states are counted down to −12 eV, or −17 for Ba 5p, Sn 5s, Sn 5p and P 3p. A shell may have gaps between its marks, so its centre is a mean and needn't be a level. Weight in a distant band can pull a mark far out, and the centre too.", "Densities of states are of both spins, and are converged to about 5%, except beside narrow peaks and in dips. Those at the Fermi level are averaged over about 0.1 eV, so beside a steep edge they take in its tail.", "The rest of the states lies in shells that aren't named, such as most elements' outer s, or in no orbital, as between the atoms. Most metals' empty p shells aren't projected on, so their neighbours' counts and shares take in part of that weight.", "The empty d shell of Ba is projected on for the shares, and not for the counts.", "The d shell of Ba is wide enough to take in part of the neighbours' states, so its weight at the Fermi level can be too high.", "These states are calculated without spin–orbit coupling, which would split Au 5d, Ba 5p and Sn 5p."], "structure": {"cell": {"a": 4.592, "c": 9.555}, "sites": [["Ba", "2g", 0, 0, 0.2311], ["Au", "1c", "1/3", "2/3", 0], ["Au", "1f", "2/3", "1/3", 0.5], ["Sn", "1d", "1/3", "2/3", 0.5], ["P", "1e", "2/3", "1/3", 0]], "relaxed_in": "r²SCAN", "starting_structure": "a calculated one from the Open Quantum Materials Database"}, "values": {"filled_shells": {"Ba 5p": {"electrons_per_atom": 6.0, "centre_eV": -13.56, "lower_mark_eV": -13.8, "upper_mark_eV": -13.2}, "Au 5d": {"electrons_per_atom": 9.7, "centre_eV": -4.57, "lower_mark_eV": -5.3, "upper_mark_eV": -3.5}, "Sn 5s": {"electrons_per_atom": 1.7, "centre_eV": -7.02, "lower_mark_eV": -8.4, "upper_mark_eV": -2.4}, "Sn 5p": {"electrons_per_atom": 3.6, "centre_eV": -1.76, "lower_mark_eV": -5.3, "upper_mark_eV": -0.1}, "P 3p": {"electrons_per_atom": 4.4, "centre_eV": -2.51, "lower_mark_eV": -5.5, "upper_mark_eV": -0.9}}, "states_at_the_fermi_level_per_eV_per_atom": 0.49, "mean_states_per_eV_per_atom_in_ranges_from_the_fermi_level": {"−1.5 to 0 eV": 0.6, "−0.3 to 0 eV": 0.63, "0 to 0.3 eV": 0.22, "0 to 1.5 eV": 0.41}, "shares_at_the_fermi_level_percent": {"Sn 5p": 55, "Ba 5d": 25, "Au 5d": 9, "P 3p": 3, "Sn 5s": 1, "the rest": 7}, "states_at_the_fermi_level_per_eV_per_atom_of_its_element": {"Ba 5d": 0.37, "Au 5d": 0.13, "Sn 5s": 0.025, "Sn 5p": 1.63, "P 3p": 0.08}}, "ground_state": {"method": "r²SCAN", "program": "our DFT code", "energy_above_hull_meV_per_atom": 43, "magnetic_order": "none"}, "notes_on_the_results": {"notes": ["Within 1.5 eV of the Fermi level the density of states, per eV and atom and averaged over about 0.1 eV, is highest (0.89) at +1.35 eV. Within 1.5 eV of the Fermi level it is lowest (0.12) at +0.60 eV."]}, "run_times": {"this_property": ["Our DFT code, r²SCAN single point with density of states, 2 runs (6 atoms, 324 k-points, 2,023-point k-mesh for the density of states): 54 to 59 s each on 4 vCPUs (AMD EPYC).", "Of these, the runs added for the analysis of the shells (methods run: r²SCAN) used 3.6 vCPU-minutes.", "Of these, the runs added for the analysis of the Fermi level (methods run: r²SCAN) used 3.9 vCPU-minutes.", "A calculation may also rest on runs that weren't added for it."]}}